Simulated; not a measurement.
{"defect": "a vacancy of O", "place": "5.6 Å from the electrode's outer plane at interface 2, in the amorphous HfO₂", "stack": "amorphous HfO₂ between W(110) electrodes with 6.2 more O per nm²", "series": ["A vacancy of O, in a stack of amorphous HfO₂ between W(110) electrodes with 6.2 more O per nm², by its depth"], "model": "The clean cell has 250 atoms and an area of 114 Å², with sides of 10.4 and 11.0 Å. It repeats the electrode and the oxide with no vacuum, so it's a shorted capacitor with two interfaces, whose outer planes of metal are 19.9 Å apart. The electrode is 5 atomic planes of bcc W(110). It has r²SCAN's lattice. The oxide has 7 O atoms beyond its formula for each interface. So thin a glass lies partly in layers along the electrodes. The learned potential PET-MAD melted the oxide and cooled it over 19 ps to its bulk's density, with springs that kept the electrode whole and the layers from mixing. r²SCAN took the lowest of 3 such stacks, tried 28 local disturbances on it (none of the last round lowered it by over 0.06 eV), and relaxed its atoms and period. It is one model, and a real interface has many structures. A barrier comes from a straight line through the oxide's inner potentials, extended towards the metal, though in a glass they can bend. ", "method": "Plane-wave PAW DFT, with waves that fade out about a cutoff of 510 eV and end at 561, a shifted 2×2×1 k-mesh and 0.2 eV of Gaussian smearing, extrapolated to none. The meta-GGA r²SCAN and the screened hybrid HSE06 each relaxed all the atoms, and the meta-GGA LAK is a single point on r²SCAN's structures. Each functional's last run had a search for lower electronic states, and a free spin unless a note says otherwise. A hybrid gives the oxide the widest gap of these, and is the least suited to the metal. The learned potential PET-MAD relaxed 11 starts at this site. r²SCAN relaxed 3 of the resulting forms and the unrelaxed site, and then the lowest with its ions moved as for a higher and a lower charge. HSE06 began from r²SCAN's lowest, from any near rival of another charge, from the unrelaxed site, and with those moves if a level lay near the Fermi level. Before r²SCAN's lowest form was chosen, another learned potential relaxed 64 distortions of the best so far, which gave no new form to try. The lattice is the clean stack's. Every formation energy includes r²SCAN's step to a 4×4×1 mesh, which is +0.03 eV. The oxide's band edges are its bulk's in the same functional, lined up by the potential at its inner atoms. A glass's lie in the tails of its bands. The cell is neutral, so any charge on the defect comes from the electrodes, whose Fermi level sets it. Every value is for this cell's 8.8 × 10¹³ defects per cm², with no correction to a lone defect. Inside the oxide that density favours smaller charges, lowers a positive defect's levels and raises a negative one's. No value has vibrations or temperature.", "known_errors": "Against 10 measured barriers for electrons, in stacks with stoichiometric interfaces, HSE06 was 1.34 eV off on average (42% of their size), mostly too low. That failed our check, as it did no better between like cases than predicting no change. Against 8 measured barriers for electrons, in stacks with oxidised interfaces, HSE06 was 0.80 eV off on average (25% of their size), mostly too low. That failed our check, as it did no better between like cases than predicting no change. A defect's shift of the barrier had the measured sign in 9 of 9 cases in HSE06, as a median over sites, though 7 of those medians were under 0.1 eV. No formation energy or size of a shift was checked. Where this model's barriers differ from a real gate's, a defect inside the oxide can take another charge there, and its energy differs by about its charge times that. In r²SCAN, doubling the cell's area (at one k-point) lowered the formation energies of charged defects inside the oxide by 0.07 to 0.21 eV in HfO₂ (four cases, averaging 3.5% of their mean size) and by 0.4 to 0.5 eV in SiO₂ (three, 23%). It moved two in amorphous Al₂O₃ by −0.1 and +0.7 eV, the second of which had rebuilt the small cell's glass, and two at an interface by up to 0.06 eV. A harder search, from other random starts, agreed within 0.02 eV in 22 of 23 sampled cases, and lowered one O vacancy in a glass by 1.4 eV (23%). Both used only PET-MAD. Further starts from another learned potential lowered 5 of 50 cases by over 0.1 eV, by a median of 0.4 eV (19%) and up to 4.8, and the method says whether this case had those. No search annealed, so a lower form can still be missed, above all in a glass.", "notes": ["It's only metastable here: a relaxation in which the vacancy hopped or its surroundings rebonded gave a lower formation energy, of about 4.13 eV in HSE06 and about 4.39 eV in r²SCAN."], "conventions": "A formation energy exchanges atoms with O₂ molecules. Edges and peaks count from the Fermi level, and the near atoms' places from the defect, with z rising through the oxide from interface 1 to 2. The barrier runs from the Fermi level to the oxide's conduction edge, and HSE06's is for its own relaxed stack. The bands' shift fades towards a far electrode because the two are shorted. A peak is one in the density of Kohn–Sham states on the oxide's atoms near the defect, between −5 and +2.8 eV, and isn't a charge transition level. An orbital of both spins that lay wholly on those atoms would count as two states. The defect's charge state counts from the clean site, and is inferred from the count of electrons, the spin and the electrode's gain of Bader electrons, where those agree. Other charge states are given if they were found within 0.7 eV in r²SCAN, or 0.35 in HSE06. The electrode's gain is a tenth to four fifths of the charge, since the oxide's polarisation offsets part of it, and its outer layer can take part. The energy of moving this site's O atom elsewhere is the vacancy's formation energy plus that of the O in its new place, in a separate cell with r²SCAN's structure, so the two don't interact. A negative scavenging energy means that the electrode's interior would take it. An O that is added at the interface often takes another's site and pushes that one along it or into the oxide, so its energy depends on this model's structure.", "the_site_in_the_clean_stack_in_r²SCAN": [{"atom": "O194", "bonds_angstrom": ["Hf 2.09", "Hf 2.15", "Hf 2.15", "Hf 2.16"], "bader_charge": -1.38}], "formation_energy_eV": {"HSE06": 5.87, "LAK": 5.76, "r²SCAN": 5.99}, "inferred_charge_state": {"HSE06": "0", "LAK": "0", "r²SCAN": "0"}, "scavenging_energies_eV": {"between the electrode's inner atoms": {"HSE06": 6.45, "LAK": 6.24, "r²SCAN": 6.06}}, "moving_its_O_to_the_nearer_interface_eV": {"HSE06": 1.88, "LAK": 1.49, "r²SCAN": 1.66}, "agreement_of_the_functionals": {"formation_energy": "the same sign in all, with a spread of 0.23 eV, or 4% of its mean size"}, "relaxed_structure": {"HSE06": {"bonds_angstrom": {"Hf98": {"O222": 2.08, "O111": 2.09, "O86": 2.11, "O246": 2.17, "O93": 2.23, "O164": 2.43}, "Hf130": {"O250": 2.02, "O149": 2.07, "O164": 2.08, "O83": 2.09, "O113": 2.18, "O89": 2.29}, "Hf186": {"O96": 1.94, "O83": 1.99, "O249": 2.04, "O246": 2.15, "O245": 2.49}, "Hf170": {"O250": 2.02, "O208": 2.04, "O86": 2.07, "O245": 2.07, "O123": 2.1}}, "distances_across_the_vacancy_angstrom": {"Hf130–Hf170": {"now": 3.04, "clean": 3.14}, "Hf98–Hf170": {"now": 3.31, "clean": 3.35}, "Hf98–Hf186": {"now": 3.23, "clean": 3.36}, "Hf130–Hf186": {"now": 3.43, "clean": 3.45}, "Hf98–Hf130": {"now": 3.57, "clean": 3.75}, "Hf186–Hf170": {"now": 3.58, "clean": 3.81}}, "new_bonds_between_host_atoms_angstrom": {"Hf186–O245": 2.49}, "largest_move_of_a_host_atom_angstrom": {"within 5 Å": 0.39, "beyond": 0.12}, "near_atoms_angstrom": {"Hf98": [-0.1, 1.99, -0.33], "Hf186": [-1.6, -0.8, -0.98], "Hf130": [1.75, -1.06, -0.29], "Hf170": [0.09, -0.23, 2.12], "O83": [0.08, -1.81, -1.3], "O245": [-1.85, -0.15, 1.42], "O164": [2.06, 0.95, -0.71], "O86": [0.37, 1.78, 1.72], "O246": [-1.79, 1.29, -1.49], "O250": [1.92, -0.99, 1.72], "O123": [-0.65, -2.19, 2.0], "O222": [0.4, 1.99, -2.35], "O93": [-2.0, 2.45, 0.75], "O249": [-2.63, -2.28, -0.02], "Hf118": [2.03, 0.87, -2.83], "O113": [2.5, -1.25, -2.33], "O96": [-2.26, -1.08, -2.77], "O149": [2.35, -3.04, -0.39], "O111": [0.34, 3.97, 0.19], "O89": [4.0, -0.99, 0.14], "O208": [0.21, -0.04, 4.15]}}, "r²SCAN": {"bonds_angstrom": {"Hf98": {"O222": 2.08, "O111": 2.09, "O86": 2.11, "O93": 2.15, "O246": 2.18, "O164": 2.47}, "Hf130": {"O250": 2.01, "O164": 2.07, "O149": 2.08, "O83": 2.1, "O113": 2.21, "O89": 2.3}, "Hf186": {"O96": 1.96, "O83": 2.0, "O249": 2.08, "O246": 2.17, "O245": 2.29}, "Hf170": {"O250": 2.03, "O208": 2.05, "O86": 2.07, "O245": 2.09, "O123": 2.11}}, "distances_across_the_vacancy_angstrom": {"Hf130–Hf170": {"now": 3.03, "clean": 3.13}, "Hf98–Hf170": {"now": 3.31, "clean": 3.35}, "Hf98–Hf186": {"now": 3.25, "clean": 3.37}, "Hf130–Hf186": {"now": 3.46, "clean": 3.47}, "Hf98–Hf130": {"now": 3.61, "clean": 3.76}, "Hf186–Hf170": {"now": 3.54, "clean": 3.79}}, "new_bonds_between_host_atoms_angstrom": {"Hf186–O245": 2.29}, "broken_bonds_angstrom": {"W6–O155": 2.95}, "largest_move_of_a_host_atom_angstrom": {"within 5 Å": 0.61, "beyond": 0.17}}}, "other_minima_without_the_electronic_search": {"r²SCAN": [{"eV_higher": 0.05}]}, "electrons": {"HSE06": {"oxide_edges_nearest_the_defect_in_the_clean_stack_eV": {"valence": -4.2}, "those_edges_as_the_layer_of_defects_shifts_them_eV": {"valence": -4.19}, "peaks_that_it_adds_in_that_gap": [{"eV": -1.41, "state": "filled", "states_on_the_near_atoms": 1.7, "mostly_on": ["Hf98", "Hf130", "Hf170", "Hf186"]}, {"eV": 1.31, "state": "empty", "states_on_the_near_atoms": 1.5, "mostly_on": ["Hf130", "Hf98", "Hf170", "Hf186"]}], "bader_electrons_gained_by_the_electrode": 0.01, "bader_charges": {"Hf98": 2.38, "Hf130": 2.3, "Hf186": 2.54, "Hf170": 2.45}, "their_changes_from_the_clean_stack": {"Hf98": -0.37, "Hf130": -0.42, "Hf186": -0.19, "Hf170": -0.31}, "spin_on_the_near_atoms_muB": 0.0, "shift_of_the_oxide's_bands_eV_by_distance_from_that_interface": {"4 Å": 0.0, "8 Å": 0.01, "11 Å": 0.01, "13 Å": 0.0, "16 Å": 0.01}}, "LAK": {"oxide_edges_nearest_the_defect_in_the_clean_stack_eV": {"valence": -3.54}, "those_edges_as_the_layer_of_defects_shifts_them_eV": {"valence": -3.47, "conduction": 1.11}, "peaks_that_it_adds_in_that_gap": [{"state": "filled", "states_on_the_near_atoms": 1.7, "mostly_on": ["Hf130", "Hf98", "Hf170", "Hf186"]}], "bader_electrons_gained_by_the_electrode": 0.07, "bader_charges": {"Hf98": 2.44, "Hf130": 2.39, "Hf186": 2.58, "Hf170": 2.28}, "their_changes_from_the_clean_stack": {"Hf98": -0.31, "Hf130": -0.34, "Hf186": -0.14, "Hf170": -0.49}, "spin_on_the_near_atoms_muB": 0.0, "shift_of_the_oxide's_bands_eV_by_distance_from_that_interface": {"4 Å": 0.06, "8 Å": 0.07, "11 Å": 0.05, "13 Å": 0.03, "16 Å": 0.01}}, "r²SCAN": {"oxide_edges_nearest_the_defect_in_the_clean_stack_eV": {"valence": -3.43}, "those_edges_as_the_layer_of_defects_shifts_them_eV": {"valence": -3.36, "conduction": 1.08}, "peaks_that_it_adds_in_that_gap": [{"eV": -0.89, "state": "filled", "states_on_the_near_atoms": 1.7, "mostly_on": ["Hf130", "Hf98", "Hf170", "Hf186"]}], "bader_electrons_gained_by_the_electrode": 0.08, "bader_charges": {"Hf98": 2.38, "Hf130": 2.34, "Hf186": 2.52, "Hf170": 2.29}, "their_changes_from_the_clean_stack": {"Hf98": -0.32, "Hf130": -0.33, "Hf186": -0.16, "Hf170": -0.43}, "spin_on_the_near_atoms_muB": 0.0, "shift_of_the_oxide's_bands_eV_by_distance_from_that_interface": {"4 Å": 0.06, "8 Å": 0.06, "11 Å": 0.05, "13 Å": 0.02, "16 Å": 0.01}}}, "run_times": ["search of the defect's forms with the learned potential PET-MAD, 3 runs (249 to 251 atoms): 262 to 427 s each on 16 vCPUs (AMD EPYC).", "relaxation with r²SCAN, 16 runs (250 to 251 atoms): 175 to 1,447 s each on 16 vCPUs (AMD EPYC, Intel Xeon).", "single point with r²SCAN, 7 runs (249 to 251 atoms): 323 to 1,589 s each on 32 vCPUs (AMD EPYC, AMD EPYC 9755, Intel Xeon).", "relaxation with r²SCAN, 4 runs (249 atoms): 1,145 to 2,967 s each on 32 vCPUs (AMD EPYC 9755, Intel Xeon).", "relaxation with r²SCAN, 2 runs (249 atoms): 38 to 64 s each on one H100.", "relaxations with a learned potential, and not DFT, 3 runs (249 to 251 atoms): 7 to 16 s each on one shared H100.", "single point with r²SCAN (249 atoms): 20 s on one H100.", "single point with HSE06, 3 runs (249 to 250 atoms): 222 to 232 s each on one H100.", "relaxation with HSE06 (250 atoms): 52 s on one H200.", "single point with HSE06, 3 runs (250 to 251 atoms): 219 to 238 s each on one H200.", "relaxation with HSE06, 3 runs (249 atoms): 73 to 127 s each on one H100.", "single point with LAK, 3 runs (250 to 251 atoms): 974 to 1,740 s each on 32 vCPUs (AMD EPYC).", "single point with LAK (249 atoms): 60 s on one H100.", "survey of an interstitial's places with the learned potential PET-MAD, 2 runs (251 atoms): 118 to 124 s each on 16 vCPUs (AMD EPYC).", "single point with PBEsol, 3 runs (250 to 251 atoms): 487 to 795 s each on 32 vCPUs (AMD EPYC)."]}